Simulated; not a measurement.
{"defect": "interstitial H", "place": "2.2 Å into the GaN from interface 2, GaN(1-100) under Si₃N₄", "stack": "Si₃N₄ on GaN(1-100)", "series": ["interstitial H in a stack of Si₃N₄ on GaN(1-100), by its depth at interface 2, GaN(1-100) under Si₃N₄"], "model": "The clean cell has 298 atoms and is 12.7 × 10.4 Å in the plane. It repeats 13 Å of GaN and 11 Å of amorphous Si₃N₄, with no vacuum. In the plane the GaN has r²SCAN's lattice constant (a = 3.184 Å). The film is one small, fully bonded network of about 2.8 g/cm³, which stands in for the glass. 10% of its atoms are H, which its band edges and permittivity leave out. Each face has seven Ga–N and seven N–Si bonds to the film. In r²SCAN the highest filled level, which lies mostly on N in the film, is 0.8 eV over the channel's valence edge. One H bridges Ga and Si. The cell is one of 48 networks that were annealed by switching bonds under a model of springs, with 18 H atoms on chosen sorts of site. The learned potential PET-MAD relaxed the lowest, and r²SCAN chose among eight for a low energy, a clean gap, a small field in the channel and a usual density. The cell was aged until 47 anneals and pushes with PET-MAD proposed nothing that r²SCAN put 0.01 eV lower. r²SCAN then relaxed its atoms and its period. A real interface has many local structures, and this is only one.", "method": "Plane-wave PAW DFT in our DFT code, with waves that fade out about a cutoff of 510 eV and end at 561, the one k-point (¼, ¼, ¼) and 0.01 eV of Gaussian smearing. The meta-GGA r²SCAN and the screened hybrid HSE06 each relaxed all the atoms, at a fixed lattice. The learned potential PET-MAD, which knows no charge, relaxed 116 starts near this site and proposed 32 forms. Rough neutral single points, and then the relaxed states' orbitals, suggested which charges could be stable with the Fermi level between about 0.0 and 3.5 eV on HSE06's scale below. No charge past ±4 was tried, nor past ±2 in a cell that differs from the clean one only by an O atom or an added H. r²SCAN relaxed the likeliest forms, and some that were built by rule, with the charge +1, 0 or −1. In each charge that it held, it also relaxed any new form among the lowest two that another learned potential found from those forms and 32 or more distortions. That search had two rounds, whose starts and forms are counted together, repeats included. The second had more and other distortions, and handed up to twice as many forms to r²SCAN. HSE06 relaxed the lowest of them and further starts, with the charge +1, 0 or −1. Each charge's lowest state was then solved again, in every functional, with a free spin and a search for lower electronic states. A charge counts only if it stays at the defect. Its periodic images are removed by this study's own solution of Komsa and Pasquarello's model, with a Gaussian charge and a fitted dipole between layers of calculated permittivity, lined up at the far atoms. As a check, HSE06 relaxed each state again in a cell of twice the area, without that search. A layer's band edges are calculated apart, in the same functional on a k-mesh, and lined up by the potential at its inner atoms. They are the bulk material's, and lack a thin layer's confinement, though a monolayer's are those of the lone sheet. A crystal's have r²SCAN's shift from spin–orbit coupling, which nothing else has, and a glass's lie in the tails of its bands. No energy has vibrations or temperature.", "known_errors": "Against 10 measured levels of dangling bonds at Si and SiC under SiO₂, HSE06 was 0.58 eV off on average (28% of the gap). That failed our check, as it did no better between like cases than predicting no change. On Si its +1/0 levels were on average 0.31 eV too low (28%), and its 0/−1 levels 0.13 eV too high (12%). On SiC those of a C adatom over a second-layer C, which may not be the measured centre, were 2.01 eV too high (62%). On the hollow site, which was tried afterwards, its +1/0 level was 0.43 eV too low (13%), and its 0/−1 level 0.92 eV too high (28%). Against 46 measured levels of main-group defects in bulk crystals, placed in the middle of such stacks' channels, HSE06 gave a value for 43, and was 0.13 eV off on average (7% of the gap). That missed our marks, but beat predicting no change between like cases. Against 24 measured levels of transition metals placed likewise, HSE06 was 0.18 eV off on average (13% of the gap). That passed our check. Against 9 measured levels in insulators, which are less surely assigned, HSE06 gave a value for 7, and was 0.54 eV off on average (8% of the insulator's calculated gap), mostly too low. That missed our marks, but beat predicting no change between like cases. Against 36 measured valence offsets at insulators, HSE06 was 0.73 eV off on average (36% of their size), mostly too low. That missed our marks, but beat predicting no change between like cases. HSE06's isotropic hyperfine couplings were a median of 22% from 9 measured ones. That missed our marks, but beat predicting no change between like cases. At the nitride's K centre (a dangling bond on Si with three N behind it), HSE06 had the neutral's spin on that Si, as measured, at 6 of 6 sites, and the measured negative U at 2 of 6 sites (with no value at 1). The mean of its two levels was 1.22 eV too low (27% of the gap). This is no independent check. A 4×4 k-mesh moved r²SCAN's formation energies of seven defects by up to 0.03 eV (about 1%) in a stack on Si that is 12 Å wide, and a Si vacancy's by 0.18 eV (about 5%) in one of 11 Å. The search for forms had one round unless the method says two, and it can miss a lower one, above all in a glass. After one round, a harder search put some charge over 0.1 eV lower in r²SCAN in 18 of 70 random defects, by 0.55 eV on average (19% of those formation energies) and up to 1.3. After two, a third round did so in 8 of 50 others, by 0.47 eV on average (23% of those formation energies) and up to 1.0. A state with fewer than two unpaired electrons had our DFT code's light search for lower electronic states, and its standard one lowered none of 180 such states. In 139 defects, VASP's r²SCAN levels on the same structures differed by 0.02 eV on average (0.8% of the first layer's HSE06 gap).", "notes": ["In HSE06's charge +1 and 0 the defect's rebonding has left Si200 short of a bond, about 4 Å away and 1.4 Å into the amorphous Si₃N₄ from interface 2, GaN(1-100) under Si₃N₄. A carrier on such an atom counts as staying at the defect, but the place given and the model of the images don't follow it there. ", "In HSE06's charge 0 one of the stack's own H atoms has left its bond (Ga3–H163), which makes another defect. Its energy and levels include that reaction.", "In HSE06's charge 0 the H is no atom or hydride, but still a proton on an anion, and each electron beyond charge +1 lies on the stack's own atoms beside it.", "In HSE06 the valence band of amorphous Si₃N₄ reaches into the gap of GaN, to 1.00 eV, so a level or a Fermi level under that lies in that band.", "At a level outside the gap of GaN, one of the two charges would in time give its carrier to those bands. It stays at the defect here, since this thin cell's gap is wider or its own atoms hold it."], "conventions": "Edges, levels and orbitals count from each functional's own valence edge of GaN, where that layer comes nearest to the defect. A formation energy has the Fermi level there, and exchanges atoms with H₂ molecules. Atoms keep their numbers in the clean stack. The near atoms' places count from the defect's centre, with z across the layers. Each is at its periodic image nearest that, so a bond may cross the cell's edge. An IAO charge is an atom's charge in our DFT code's intrinsic atomic orbitals. A distortion includes any shift of whole layers against each other, which so small a cell can exaggerate.", "band_edges_eV": {"HSE06": {"GaN": {"valence": 0.0, "conduction": 3.21}, "amorphous Si₃N₄": {"valence": 1.0, "conduction": 5.44}}, "HISS": {"GaN": {"valence": 0.0, "conduction": 4.06}, "amorphous Si₃N₄": {"valence": 0.94, "conduction": 6.21}}, "TASK": {"GaN": {"valence": 0.0, "conduction": 3.11}, "amorphous Si₃N₄": {"valence": 1.06, "conduction": 5.57}}, "r²SCAN": {"GaN": {"valence": 0.0, "conduction": 2.36}, "amorphous Si₃N₄": {"valence": 1.05, "conduction": 4.6}}, "G₀W₀ from HSE06, in the bulk crystal, on HSE06's scale, with no like correction to the defect's levels": {"known_error": "G₀W₀'s edges aren't shown to be better than the hybrids'. It has no vertex terms or vibrations, its gap of Si is 1.41 eV, or 26% over the 1.12 measured at room temperature, and a start from r²SCAN made seven crystals' gaps 6 to 15% narrower.", "GaN": {"valence": -0.8, "conduction": 3.11}}}, "lowest held charges as the Fermi level rises through the gap of GaN": {"HSE06": ["+1", "−1"], "HISS": ["+1", "−1"], "TASK": ["+1", "−1"], "r²SCAN": ["+1"]}, "charge_transition_levels": [{"charges": "+1/0", "eV": {"HSE06": 3.23, "HISS": 3.69, "TASK": 2.92, "r²SCAN": 2.63}, "against GaN": {"over the conduction edge": ["HSE06", "r²SCAN"], "in the gap": ["HISS", "TASK"]}, "in_HSE06": {"both_charges_can_be_the_lowest": false, "mass_weighted_distortion_angstrom_root_u": 3.6, "note": "The two charges differ in their bonds, so the distortion and any relaxation energy include that rebonding, which may have a barrier.", "from the edges of GaN, eV": {"over_valence": 3.23, "under_conduction": -0.02}, "from the edges of amorphous Si₃N₄, eV": {"over_valence": 2.24, "under_conduction": 2.21}, "at the fixed atoms of charge 0": {"vertical_level_eV": 2.22, "relaxation_energy_eV": 1.01}, "eV in a cell of twice the area": 3.25}}, {"charges": "+1/−1", "eV": {"HSE06": 3.0, "HISS": 3.5, "TASK": 2.54, "r²SCAN": 2.39}, "against GaN": {"in the gap": ["HSE06", "HISS", "TASK"], "over the conduction edge": ["r²SCAN"]}, "in_HSE06": {"both_charges_can_be_the_lowest": true, "mass_weighted_distortion_angstrom_root_u": 5.8, "note": "The two charges differ in their bonds, so the distortion and any relaxation energy include that rebonding, which may have a barrier.", "from the edges of GaN, eV": {"over_valence": 3.0, "under_conduction": 0.21}, "from the edges of amorphous Si₃N₄, eV": {"over_valence": 2.0, "under_conduction": 2.44}, "eV in a cell of twice the area": 2.99}}, {"charges": "0/−1", "eV": {"HSE06": 2.76, "HISS": 3.31, "TASK": 2.17, "r²SCAN": 2.15}, "against GaN": {"in the gap": ["HSE06", "HISS", "TASK", "r²SCAN"]}, "in_HSE06": {"both_charges_can_be_the_lowest": false, "mass_weighted_distortion_angstrom_root_u": 6.6, "note": "The two charges differ in their bonds, so the distortion and any relaxation energy include that rebonding, which may have a barrier.", "from the edges of GaN, eV": {"over_valence": 2.76, "under_conduction": 0.45}, "from the edges of amorphous Si₃N₄, eV": {"over_valence": 1.77, "under_conduction": 2.68}, "at the fixed atoms of charge −1": {"vertical_level_eV": 1.04, "relaxation_energy_eV": 1.73}, "eV in a cell of twice the area": 2.72}}], "U = E(q+1) + E(q−1) − 2E(q), in eV, by q": {"0": {"HSE06": -0.47, "HISS": -0.38, "TASK": -0.75, "r²SCAN": -0.48}}, "charge_states": [{"charge": "+1", "formation_energy_eV": {"HSE06": -1.24, "HISS": -1.75, "r²SCAN": -0.64}, "in_HSE06": {"net_spin_moment_mu_B": 0, "atoms": [{"atom": "H299", "bonds_angstrom": {"N2": 1.021}, "iao_charge": 0.28}, {"atom": "N2", "bonds_angstrom": {"H299": 1.021, "Ga25": 1.942, "Ga1": 1.951, "Ga19": 1.968}, "bond_angles_degrees": [84.3, 86.6, 87.4, 115.2, 120.7, 122.7], "iao_charge": -0.81, "iao_charge_in_the_clean_stack": -0.88}, {"atom": "Si200", "bonds_angstrom": {"H163": 1.503, "N185": 1.694, "N295": 1.713, "N287": 1.716}, "bond_angles_degrees": [94.7, 98.9, 101.8, 112.1, 123.1, 127.3], "iao_charge": 1.36, "iao_charge_in_the_clean_stack": 1.4}], "new_bonds_angstrom": {"N2–H299": 1.02}, "broken_bonds_angstrom": {"N2–Si200": 2.96}, "largest_move_of_a_host_atom_angstrom": {"within 5 Å": 0.67, "beyond": 0.3}, "included_correction_for_periodic_images_eV": 0.1, "near_atoms_angstrom": {"H299": [-0.05, 0.02, -0.03], "N2": [-0.04, 0.32, -1.01], "Ga25": [1.65, 1.18, -0.61], "N36": [1.62, 0.56, 1.26], "Ga1": [0.08, -1.56, -1.5], "N35": [-1.66, 0.55, 1.29], "Ga19": [-1.75, 1.19, -0.55], "Ga33": [-1.63, -1.42, 1.22], "Ga51": [-0.02, 1.19, 2.19], "Ga34": [1.66, -1.4, 1.24], "N18": [-1.62, -2.08, -0.66], "N23": [1.74, -2.07, -0.6], "N50": [0.0, -2.02, 2.12], "H163": [-0.5, 2.35, -2.31], "N27": [1.55, 3.13, -0.47], "N20": [-1.68, 3.16, -0.46], "N7": [3.17, 0.53, -1.71], "N287": [0.43, 0.24, -3.95], "Si200": [-0.53, 1.62, -3.62], "N185": [-2.08, 1.05, -4.0], "N295": [0.44, 2.68, -4.55]}}, "change of HSE06's formation energy in a cell of twice the area, eV": 0.0, "higher_forms_without_the_electronic_search": {"r²SCAN": [{"eV_higher": 0.29, "net_spin_moment_mu_B": 0, "new_bonds_angstrom": {"Ga25–N263": 2.24, "N36–H299": 1.01}, "broken_bonds_angstrom": {"Ga25–N36": 3.07}}, {"eV_higher": 0.52, "net_spin_moment_mu_B": 0, "new_bonds_angstrom": {"Ga33–H299": 1.95, "N35–H299": 1.01}, "broken_bonds_angstrom": {"Ga33–N35": 2.88}}, {"eV_higher": 0.56, "net_spin_moment_mu_B": 0, "new_bonds_angstrom": {"N36–H299": 1.02, "Ga51–H299": 1.91}, "broken_bonds_angstrom": {"N36–Ga51": 2.77}}, {"eV_higher": 0.62, "net_spin_moment_mu_B": 0, "new_bonds_angstrom": {"N2–H299": 1.03, "Ga19–H299": 1.87}, "broken_bonds_angstrom": {"N2–Ga19": 2.6}}, {"eV_higher": 0.7, "net_spin_moment_mu_B": 0, "new_bonds_angstrom": {"N36–H299": 1.03}}]}}, {"charge": "0", "formation_energy_eV": {"HSE06": 1.99, "HISS": 1.94, "r²SCAN": 1.99}, "in_HSE06": {"net_spin_moment_mu_B": 1, "atoms": [{"atom": "H299", "bonds_angstrom": {"N2": 1.018}, "iao_charge": 0.27}, {"atom": "Ga3", "bonds_angstrom": {"N27": 1.979, "N4": 1.983, "N20": 2.018}, "bond_angles_degrees": [106.5, 109.4, 109.6], "iao_charge": 0.55, "iao_charge_in_the_clean_stack": 0.76}, {"atom": "N2", "bonds_angstrom": {"H299": 1.018, "Ga25": 1.934, "Ga1": 1.94, "Ga19": 1.957}, "bond_angles_degrees": [87.4, 87.7, 88.3, 117.5, 119.1, 123.0], "iao_charge": -0.8, "iao_charge_in_the_clean_stack": -0.88}, {"atom": "Si200", "bonds_angstrom": {"H163": 1.452, "N185": 1.709, "N287": 1.717, "N295": 1.733}, "bond_angles_degrees": [93.2, 103.3, 106.7, 108.1, 121.1, 125.3], "iao_charge": 1.32, "iao_charge_in_the_clean_stack": 1.4}, {"atom": "H163", "bonds_angstrom": {"Si200": 1.452}, "iao_charge": -0.17, "iao_charge_in_the_clean_stack": -0.15}], "new_bonds_angstrom": {"N2–H299": 1.02}, "broken_bonds_angstrom": {"N2–Si200": 3.05, "Ga3–H163": 2.09}, "largest_move_of_a_host_atom_angstrom": {"within 5 Å": 0.93, "beyond": 0.31}, "hirshfeld_spins": {"Ga3": 0.4, "N4": 0.07}, "hyperfine_couplings_MHz": [{"atom": "Ga3", "isotope": "Ga-69", "isotropic": 3219.6, "principal_values": [3123.8, 3128.3, 3406.6]}, {"atom": "Si200", "isotope": "Si-29", "isotropic": -84.3, "principal_values": [-93.5, -79.9, -79.5]}, {"atom": "N4", "isotope": "N-14", "isotropic": 35.6, "principal_values": [32.0, 32.1, 42.8]}, {"atom": "N27", "isotope": "N-14", "isotropic": 29.9, "principal_values": [27.0, 27.1, 35.7]}], "localised_orbitals": [{"eV": 2.54, "spin": "up", "filling": 1.0, "share_on_the_near_atoms": 0.33, "largest_shares": {"Ga3": 0.37, "H163": 0.1, "N4": 0.08, "N27": 0.07}}], "included_correction_for_periodic_images_eV": 0.0, "near_atoms_angstrom": {"H299": [0.0, 0.0, 0.0], "N2": [0.0, 0.31, -0.97], "Ga25": [1.67, 1.22, -0.59], "N35": [-1.64, 0.57, 1.27], "N36": [1.65, 0.57, 1.28], "Ga1": [0.1, -1.56, -1.5], "Ga19": [-1.69, 1.22, -0.6], "Ga33": [-1.62, -1.4, 1.2], "Ga51": [0.0, 1.2, 2.18], "Ga34": [1.68, -1.39, 1.23], "N18": [-1.61, -2.06, -0.66], "N23": [1.77, -2.06, -0.6], "N50": [0.02, -2.0, 2.12], "H163": [-0.84, 2.07, -2.33], "N27": [1.59, 3.14, -0.45], "N20": [-1.61, 3.18, -0.5], "N7": [3.19, 0.54, -1.7], "N287": [0.34, 0.2, -3.97], "Si200": [-0.66, 1.56, -3.67], "Ga3": [0.04, 3.77, -1.5], "N185": [-2.2, 1.03, -4.21], "N4": [0.07, -4.61, -1.6], "N295": [0.38, 2.64, -4.53]}}, "change of HSE06's formation energy in a cell of twice the area, eV": 0.02, "higher_forms_without_the_electronic_search": {"r²SCAN": [{"eV_higher": 0.57, "net_spin_moment_mu_B": 1, "new_bonds_angstrom": {"Ga25–H299": 1.81, "N36–H299": 1.06}, "broken_bonds_angstrom": {"Ga25–N36": 2.87}}, {"eV_higher": 0.67, "net_spin_moment_mu_B": 1, "new_bonds_angstrom": {"N36–H299": 1.06, "Ga51–H299": 1.8}, "broken_bonds_angstrom": {"N36–Ga51": 2.85}}, {"eV_higher": 0.82, "net_spin_moment_mu_B": 1}]}}, {"charge": "−1", "formation_energy_eV": {"HSE06": 4.75, "HISS": 5.25, "r²SCAN": 4.14}, "in_HSE06": {"net_spin_moment_mu_B": 0, "atoms": [{"atom": "H299", "bonds_angstrom": {"Ga1": 1.773, "Ga33": 1.894, "Ga34": 1.9}, "bond_angles_degrees": [107.5, 108.3, 110.5], "iao_charge": -0.24}], "new_bonds_angstrom": {"Ga1–H299": 1.77, "Ga33–H299": 1.89, "Ga34–H299": 1.9}, "largest_move_of_a_host_atom_angstrom": {"within 5 Å": 0.15, "beyond": 0.1}, "localised_orbitals": [{"eV": 1.33, "spin": "both", "filling": 1.0, "share_on_the_near_atoms": 0.79, "largest_shares": {"H299": 0.33, "N23": 0.1, "N18": 0.08, "N50": 0.06}}], "included_correction_for_periodic_images_eV": 0.11, "near_atoms_angstrom": {"H299": [0.01, -0.72, 0.2], "N2": [-0.12, 0.74, -1.61], "Ga1": [0.06, -1.38, -1.44], "Ga25": [1.53, 1.21, -0.67], "N36": [1.61, 0.64, 1.22], "Ga19": [-1.68, 1.22, -0.56], "N35": [-1.67, 0.61, 1.28], "Ga33": [-1.52, -1.36, 1.12], "Ga34": [1.54, -1.34, 1.14], "Ga51": [-0.02, 1.21, 2.15], "N18": [-1.68, -2.08, -0.73], "N23": [1.79, -2.07, -0.68], "N50": [0.0, -2.04, 2.2], "N27": [1.51, 3.17, -0.5], "N7": [3.15, 0.54, -1.72], "N20": [-1.72, 3.18, -0.41], "H163": [-0.66, 3.06, -2.66]}}, "change of HSE06's formation energy in a cell of twice the area, eV": -0.02, "higher_forms_without_the_electronic_search": {"r²SCAN": [{"eV_higher": 0.29, "net_spin_moment_mu_B": 0, "new_bonds_angstrom": {"Ga33–H299": 1.78, "Ga42–H299": 1.74}}, {"eV_higher": 0.36, "net_spin_moment_mu_B": 0, "new_bonds_angstrom": {"Ga19–H299": 1.84, "Ga25–H299": 1.87, "Ga51–H299": 1.78}}, {"eV_higher": 1.64, "net_spin_moment_mu_B": 0, "new_bonds_angstrom": {"Ga25–H299": 1.78, "N36–H299": 1.07}, "broken_bonds_angstrom": {"Ga25–N36": 2.85}}, {"eV_higher": 1.75, "net_spin_moment_mu_B": 0, "new_bonds_angstrom": {"N36–H299": 1.08, "Ga51–H299": 1.78}, "broken_bonds_angstrom": {"N36–Ga51": 2.86}}]}}], "agreement_of_the_functionals": {"formation_energies_of_one_sign": "3 of 3"}, "run_times": ["r²SCAN relaxation in our DFT code (298 atoms): 88 s on 16 vCPUs (AMD EPYC).", "search of the defect's forms with the learned potential PET-MAD, 2 runs (299 atoms): 606 to 624 s each on 16 vCPUs (AMD EPYC, Intel Xeon).", "r²SCAN single point with a search for lower states in our DFT code (298 atoms): 146 s on 16 vCPUs (AMD EPYC).", "r²SCAN rough single points on the proposed forms in our DFT code, 8 runs (299 atoms): 153 to 260 s each on 16 vCPUs (AMD EPYC 9755, Intel Xeon 6975P-C).", "r²SCAN relaxation in our DFT code, 34 runs (298 to 299 atoms): 12 to 26 s each on one H100.", "relaxations with a learned potential, and not DFT, 6 runs (299 atoms): 8 to 19 s each on one shared H100.", "r²SCAN single point with a search for lower states in our DFT code, 5 runs (299 atoms): 13 to 22 s each on one H100.", "HSE06 relaxation in our DFT code (298 atoms): 22 s on one H200.", "HSE06 single point with a search for lower states in our DFT code (298 atoms): 43 s on one H200.", "HSE06 relaxation in our DFT code, 8 runs (299 to 597 atoms): 18 to 101 s each on one H100.", "HSE06 single point with a search for lower states in our DFT code, 5 runs (299 atoms): 42 to 105 s each on one H100.", "HISS single point with a search for lower states in our DFT code, 3 runs (299 atoms): 56 to 57 s each on one H100.", "HISS single point with a search for lower states in our DFT code (298 atoms): 59 s on one H200.", "TASK single point with a search for lower states in our DFT code, 3 runs (299 atoms): 13 to 16 s each on one H100.", "TASK single point with a search for lower states in our DFT code (298 atoms): 153 s on 16 vCPUs (AMD EPYC).", "HSE06 relaxation in our DFT code (596 atoms): 509 s on 60 vCPUs (AMD EPYC)."]}